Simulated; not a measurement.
{"formula": "SrTe", "space_group": "Fm-3m", "property": "an insulator's quasiparticle gap, as photoemission measures it", "method": {"name": "G₀W₀, starting from the crystal as relaxed in r²SCAN+rVV10", "program": "dft", "settings": {"start": "HSE06"}, "as_run": ["G₀W₀ from HSE06, by the DFT code, on the structure that r²SCAN+rVV10 relaxed in the DFT code, with the screening's full dependence on frequency and without spin–orbit coupling or phonons."], "by_quantity": ["band gap, least direct gap: G₀W₀ from HSE06"], "in_general": "One step of many-body perturbation theory corrects a starting functional's band edges for screened exchange and correlation. Excitons, phonons and spin–orbit coupling, which usually lower absorption edges, are left out. Started from r²SCAN it averaged 0.1 eV above 24 simple solids' measured gaps, and started from HSE06 0.3, scattering by 0.2. From r²SCAN, shallow filled d levels left gaps too narrow, by 1.4 eV in CuCl and 0.5 in ZnO, probably partly because our basis is incomplete. The DFT code calculates the quasiparticle levels. Our own scripts extrapolate them in plane waves and k-points, interpolate the corrections onto the crystal's denser bands, and for heavy atoms may estimate spin–orbit coupling from its effect in r²SCAN."}, "notes": ["G₀W₀ from HSE06, by the DFT code, on the structure that r²SCAN+rVV10 relaxed in the DFT code, with the screening's full dependence on frequency and without spin–orbit coupling or phonons."], "values": {"band_gap_by_G₀W₀_from_HSE06_in_eV": 3.37, "least_direct_gap_by_G₀W₀_from_HSE06_in_eV": 4.19, "excess_of_the_least_direct_gap_over_the_band_gap_by_G₀W₀_from_HSE06_in_eV": 0.82}, "structure": {"cell": {"a": 6.666}, "sites": [["Sr", "4a", 0, 0, 0], ["Te", "4b", 0.5, 0.5, 0.5]], "relaxed_in": "r²SCAN+rVV10", "starting_structure": "a calculated one from the Materials Project"}, "notes_on_the_results": {"notes": ["Band gap by G₀W₀: 3.37 eV, indirect, from Γ to X. The least direct gap is 4.19 eV, at X.", "In HSE06, G₀W₀'s two edge states lie 2.45 eV apart. With bare exact exchange in place of HSE06's exchange and correlation they would lie 7.7 eV apart, so screening takes back 4.3 eV. The quasiparticles' weights Z are 0.80 at the top and 0.82 at the bottom.", "Convergence: 64 k-points, with the screening and the empty bands cut off at 100 eV, give an unconverged 3.12 eV. Extrapolating the mesh, from 27 and 64 points, changes that by +0.04 eV. Extrapolating the basis, by runs with harder PAW files and cutoffs of up to 400 eV on a coarser mesh, from r²SCAN, and by a remainder that is fitted to higher cutoffs in small cells, changes it by +0.22 eV. The numerical error is about ±0.06 eV, mostly from the basis.", "Spin–orbit coupling narrows r²SCAN's gap by 0.27 eV."], "on_the_method": {"caveats": ["The numerical error is about ±0.06 eV, mostly from the basis."], "uncertainty_of_the_calculation": {"band gap": "0.06 eV"}}}, "run_times": {"this_calculation": ["G₀W₀@HSE06 quasiparticle energies with their ground state, 2 runs (2 atoms, 181 bands, 100 eV screening cutoff): 36 s (3×3×3 k-mesh) and 42 s (4×4×4 k-mesh) on 4 vCPUs.", "G₀W₀@r²SCAN quasiparticle energies with their ground state, 4 runs (2 atoms, 2×2×2 k-mesh): from 3 s (181 bands, 100 eV screening cutoff) to 2.5 min (1,358 bands, 400 eV screening cutoff) on 4 vCPUs (AMD EPYC), summing to 3.0 min.", "r²SCAN+rVV10 single point with band energies (2 atoms, 5×5×5 k-mesh, bands at 7 k-points): 5 s on 4 vCPUs (Intel Xeon Platinum 8175M).", "r²SCAN single point, 2 runs (2 atoms): 1 s (8×8×8 k-mesh) and 2 s (5×5×5 k-mesh) on 4 vCPUs (AMD EPYC).", "r²SCAN single point with band energies, 3 runs (2 atoms, 5×5×5 k-mesh): from 1 s (bands at 12 k-points) to 2 s (bands at 47 k-points) on 4 vCPUs, summing to 4 s.", "r²SCAN+SOC single point with band energies (2 atoms, 5×5×5 k-mesh, with a search for the band edges over many further k-points): 9 s on 4 vCPUs (AMD EPYC).", "Together these used 19 vCPU-minutes."]}}